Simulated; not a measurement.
{"formula": "AcAmZr2O7", "space_group": "Imma", "property": "band gap", "method": {"name": "HSE06, without phonons or spin–orbit coupling", "program": "our DFT code", "known_error": "We have no test on such magnets, and in our tests on four magnetic dioxides of actinides HSE06 missed the measured gap by 0.3 eV on average."}, "notes": ["The least direct gap is taken within one spin.", "With americium this gap may depend on the code: in our one test, of its diiodide, VASP's was 0.4 eV narrower than our DFT code's.", "HSE06's band edges were sought on its k-mesh, at points where the ground state's bands lie at or near their edges, and where its own levels pointed to a narrower gap. So a place that symmetry doesn't fix is usually taken from those bands, and is only rough.", "Spin–orbit coupling, which is left out, splits a partly filled f shell, and may change this gap markedly.", "Coordinates of k are in the reciprocal axes of the conventional cell.", "The remaining notes are on the crystal's structure and ground state.", "Nearly all the compounds of Am from which the hull is built are copies of like elements' compounds, so a missing competing phase is likelier than usual.", "A partly filled 5f shell has several states in r²SCAN, and a calculation can end in one that is up to 0.1 eV per atom above the lowest, with another gap and another ranking of the magnetic orders. In our tests against measurement, r²SCAN bound trivalent americium too weakly, by about 0.8 eV for each Am atom, and tetravalent by 0.4. So it can make americium divalent where it really isn't.", "The ground state's moments on americium are the spins alone, without the orbital moments that spin–orbit coupling brings. In trivalent americium, the usual kind, the orbital moment cancels the spin, so americium may really have no moment.", "r²SCAN puts the filled 5f levels of americium too high and the empty ones too low, so the real gap may be much wider than r²SCAN's, as it was by 1.5 to 2 eV in our tests of three dioxides.", "r²SCAN can choose the wrong magnetic order, or give one to a crystal that really has none."], "caution": "The crystal's structure or ground state is in some doubt; see the notes after the results.", "structure": {"cell": {"a": 7.666, "b": 7.653, "c": 10.857}, "sites": [["Ac", "4c", 0.25, 0.25, 0.25], ["Am", "4a", 0, 0, 0], ["Zr", "4b", 0, 0, 0.5], ["Zr", "4d", 0.25, 0.25, 0.75], ["O", "4e", 0, 0.25, 0.1114], ["O", "4e", 0, 0.25, 0.4202], ["O", "4e", 0, 0.25, 0.8316], ["O", "16j", 0.2071, 0.0448, 0.6239]], "relaxed_in": "r²SCAN", "starting_structure": "a guess, made by putting other elements into another crystal's structure, with its cell estimated from like compounds, by learned potentials and a fit to DFT's volumes"}, "values": {"band_gap_eV": 3.21, "gap_type": "indirect", "valence_top_at": "near k = (0.5, 0, 0)", "conduction_bottom_at": "zone-boundary point k = (0, 0.5, 0.5)", "least_direct_gap_eV": 3.29, "least_direct_gap_at": "Γ", "band_gap_with_spin_orbit_eV": null}, "ground_state": {"method": "r²SCAN", "program": "our DFT code", "energy_above_hull_meV_per_atom": 4, "band_gap_eV": 0.69, "band_gap_with_spin_orbit_eV": 0.53, "magnetic_order": "ferromagnetic", "kind_of_order_is_decided_in_this_method": false}, "notes_on_the_results": {"notes": ["Both edges belong to the majority spin.", "HSE06 with spin–orbit coupling isn't set up here for magnets. The change that the coupling makes in r²SCAN would leave a gap of 3.05 eV, but what it does to this partly filled shell there needn't hold in HSE06.", "The remaining notes are on the crystal's structure and ground state.", "The magnetic order is undecided, since the lowest states are too close to rank with confidence."]}, "run_times": {"this_property": ["Our DFT code, HSE06 single point with band energies, 2 runs (22 atoms, 16 k-points, bands at 5 k-points, spin-polarised): 4.2 to 5.3 min each on 32 vCPUs (Intel Xeon).", "Our DFT code, PBEsol+U single point, 2 runs (22 atoms, 2×2×2 k-mesh, spin-polarised): 22 to 32 s each on 4 vCPUs (Intel Xeon).", "Our DFT code, PBEsol+U search for the lowest filling of the orbitals (22 atoms, 2×2×2 k-mesh, spin-polarised, light settings): 58 s on 4 vCPUs (Intel Xeon).", "Together these used 5.2 vCPU-hours."]}}